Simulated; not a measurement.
{"material": "ErAs on Ge(111)", "family": "metallic compounds on silicon and germanium", "design": {"semiconductor": "Ge", "face": "(111)", "contact": "ErAs"}, "name": "ErAs on Ge(111)", "semiconductor": "Ge", "semiconductor_face": "(111)", "contact": "ErAs", "contact_structure": "rock salt", "contact_space_group": "Fm-3m", "spin": "none, so any magnetic order is left out", "terminating_element": null, "segregated_element": null, "method": "Periodic cells of alternating semiconductor and contact, each with two interfaces and its own orientation of the contact, which takes the strain. The learned potential PET-MAD chose each cell's endings and arrangement. Our DFT code then relaxed all but the semiconductor's middle in r²SCAN (PAW, 480 eV). A barrier joins r²SCAN's Fermi level to the bulk's HSE06 band edges through the electrostatic potential in that middle, with spin–orbit coupling in the valence edge. It and the interface energy are means of the cell's two interfaces. The interface energy is against the bulk semiconductor and the strained contact, whose strain energy is the learned potential's, at the chemical potentials given, which are in the middle of any range that is left free, and against the pure element for any added atoms. That with no reservoir has each cell at the potentials that favour it least, of those that the two crystals allow. A relaxation has settled once its forces are under 0.12 eV/Å and the next step promises under 0.03 eV, or once they are under 0.35 eV/Å and two steps have gained under 0.03 eV.", "check_against_measurements": {"summary": "This method failed its comparison with measurements on such contacts. Against published barriers of 12 compound contacts on Si and Ge, half of them sputtered nitrides and most with one reading, it was 0.30 eV off (root mean square). The difference between two contacts was 0.36 eV off, which is worse than the 0.26 eV of predicting none, and had the right sign in only 7 of 18 pairs that differ by 0.2 eV or more. Three of the nitrides, including the worst miss, had an amorphous layer at the interface, which the calculation lacks, but it fails without them too. SiGe and interface energies are unchecked. So these values are this method's, and aren't known to be a real contact's.", "properties": {}}, "known_limit": "In the comparison with measurements, six of the seven contacts on Ge whose electron barriers were calculated under 0.35 eV measure 0.49 to 0.60 eV. So a low calculated electron barrier on Ge, or a high one for holes, is probably not a real contact's. Where our DFT code holds a lanthanide's 4f shell in the core, it uses pslibrary's PAW files with an added f projector. That projector was set by agreement with VASP, so a repeat in VASP isn't wholly independent.", "notes": ["arsenic's chemical potential is against its layers as r²SCAN relaxed them, which lie much further apart than in grey arsenic", "the 4f electrons of Er are held in the core, as for a trivalent atom", "every interface is clean and at 0 K; the search lets the outer 3 to 4 Å of each crystal mix, which for a reactive metal can take up most or all of the contact, as that may be only 11 Å thick", "the search is short and can miss the lowest arrangement, and the barriers have no image lowering or band bending", "the k-mesh is shifted to leave out the zone's centre, so states at a band's very edge aren't sampled; a negative barrier means that the Fermi level lies in the band, and its size is rough", "VASP supplied the band edges' small steps from the k-mesh to the true extrema, and the spin–orbit shift", "the learned potential was given Y in place of Er"], "caution": "Some of these results are doubtful; see the notes after them.", "electron_barrier_eV": 0.02, "hole_barrier_eV": 0.64, "hse06_band_gap_eV": 0.65, "interface_energy_J_per_m2": 0.28, "interface_energy_with_no_reservoir_J_per_m2": 1.31, "values_are": "means over the cells", "cells_without_a_result": 0, "barrier_standard_error_eV": 0.1, "barrier_standard_error_is": "from the 0.14 eV by which such a contact's cells usually scatter", "chemical_potentials_against_the_elements_eV": {"Ge": 0.0, "Er": -1.8, "As": -1.8}, "cells": [{"contact_face": "(111)", "contact_strains_percent": [-1.2, -1.2], "area_angstrom2": 41.8, "formula": "As12Er15Ge48", "electron_barrier_eV": -0.02, "hole_barrier_eV": 0.68, "interface_energy_J_per_m2": 0.18, "k_mesh": [4, 4, 1], "largest_force_eV_per_angstrom": 0.039, "relaxation_settled": true, "thickest_mixed_layer_angstrom": 0.0, "contact_atoms": 27, "contact_atoms_over_3.6_angstrom_from_the_semiconductors": 21, "structure_from_the_learned_potential": {"lattice_angstrom": [[0.0, 6.951, 0.0], [-6.02, -3.476, 0.0], [1.982, 1.161, 41.756]], "species": ["As", "As", "As", "Er", "Er", "Er", "Ge", "Ge", "Ge", "Ge", "Ge", "Ge", "Ge", "Ge", "Ge", "Ge", "Ge", "Ge", "Ge", "Ge", "Ge", "Ge", "Ge", "Ge", "Ge", "Ge", "Ge", "Ge", "Ge", "Ge", "Ge", "Ge", "Ge", "Ge", "Ge", "Ge", "Ge", "Ge", "Ge", "Ge", "Ge", "Ge", "Ge", "Ge", "Ge", "Ge", "Ge", "Ge", "Ge", "Ge", "Ge", "Ge", "Ge", "Ge", "Er", "Er", "Er", "As", "As", "As", "Er", "Er", "Er", "As", "As", "As", "Er", "Er", "Er", "As", "As", "As", "Er", "Er", "Er"], "cartesian_positions_angstrom": [[-6.008, 1.158, -15.732], [-1.995, 1.158, -15.732], [-4.002, 4.634, -15.732], [-4.003, -0.002, -14.088], [-1.996, 3.474, -14.088], [-6.01, 3.474, -14.088], [-3.999, 2.314, -12.079], [-6.006, -1.162, -12.079], [-1.993, 5.789, -12.079], [-6.005, 3.473, -11.058], [-3.999, -0.002, -11.058], [-1.992, 3.473, -11.058], [-4.007, -0.002, -8.61], [-6.014, 3.474, -8.61], [-2.0, 3.474, -8.61], [-6.014, 1.157, -7.792], [-4.008, 4.633, -7.791], [-2.001, 1.157, -7.791], [-2.007, 1.158, -5.325], [-4.013, -2.317, -5.325], [0.0, 4.634, -5.325], [0.0, 2.317, -4.506], [-2.007, 5.793, -4.506], [-4.013, 2.317, -4.506], [0.0, 2.317, -2.048], [-2.007, -1.158, -2.048], [-4.013, 2.317, -2.048], [-4.013, 0.0, -1.229], [0.0, 6.951, -1.229], [-2.007, 3.476, -1.229], [-4.013, 0.0, 1.229], [0.0, 0.0, 1.229], [-2.007, 3.476, 1.229], [-2.007, 1.158, 2.048], [-4.013, 4.634, 2.048], [0.0, 4.634, 2.048], [-2.007, 1.158, 4.506], [-4.013, -2.317, 4.506], [0.0, 4.634, 4.506], [0.0, 2.317, 5.325], [-2.007, 5.793, 5.325], [-4.013, 2.317, 5.325], [-6.026, -1.157, 7.792], [-4.019, 2.318, 7.792], [-2.011, 5.794, 7.792], [-4.019, 0.001, 8.607], [-6.026, 3.477, 8.607], [-2.013, 3.477, 8.607], [-4.025, 0.0, 11.057], [-0.012, 0.0, 11.057], [-2.018, 3.476, 11.057], [-4.027, -2.318, 12.074], [-0.014, 4.633, 12.074], [-2.02, 1.158, 12.074], [-2.021, 3.475, 14.086], [-4.028, -0.0, 14.086], [-0.014, -0.0, 14.086], [-2.02, -1.157, 15.728], [-0.013, 2.318, 15.728], [-4.027, 2.318, 15.728], [-4.026, -2.317, 17.467], [-0.012, 4.635, 17.467], [-2.019, 1.159, 17.467], [-2.019, 3.477, 19.16], [-4.026, 0.002, 19.16], [-0.013, 0.002, 19.16], [-0.012, 2.318, 20.876], [-2.019, -1.158, 20.876], [-4.026, 2.318, 20.876], [-4.026, -2.315, 22.593], [-0.013, 4.636, 22.593], [-2.02, 1.161, 22.593], [-2.019, 3.477, 24.284], [-4.026, 0.002, 24.284], [-0.012, 0.002, 24.284]]}, "structure_relaxed_in_r2scan": {"lattice_angstrom": [[0.0, 6.951, 0.0], [-6.02, -3.476, 0.0], [2.016, 1.142, 41.363]], "species": ["As", "As", "As", "Er", "Er", "Er", "Ge", "Ge", "Ge", "Ge", "Ge", "Ge", "Ge", "Ge", "Ge", "Ge", "Ge", "Ge", "Ge", "Ge", "Ge", "Ge", "Ge", "Ge", "Ge", "Ge", "Ge", "Ge", "Ge", "Ge", "Ge", "Ge", "Ge", "Ge", "Ge", "Ge", "Ge", "Ge", "Ge", "Ge", "Ge", "Ge", "Ge", "Ge", "Ge", "Ge", "Ge", "Ge", "Ge", "Ge", "Ge", "Ge", "Ge", "Ge", "Er", "Er", "Er", "As", "As", "As", "Er", "Er", "Er", "As", "As", "As", "Er", "Er", "Er", "As", "As", "As", "Er", "Er", "Er"], "cartesian_positions_angstrom": [[-6.017, 1.162, -15.623], [-2.004, 1.162, -15.623], [-4.011, 4.637, -15.623], [-4.004, -0.001, -14.08], [-1.997, 3.475, -14.08], [-6.011, 3.475, -14.08], [-4.005, 2.317, -12.039], [-6.012, -1.159, -12.039], [-1.998, 5.792, -12.039], [-6.002, 3.47, -11.042], [-3.995, -0.006, -11.042], [-1.988, 3.47, -11.042], [-4.015, 0.004, -8.597], [-6.022, 3.479, -8.597], [-2.008, 3.479, -8.597], [-6.012, 1.156, -7.787], [-4.006, 4.632, -7.787], [-1.999, 1.156, -7.787], [-2.007, 1.158, -5.325], [-4.013, -2.317, -5.325], [0.0, 4.634, -5.325], [0.0, 2.317, -4.506], [-2.007, 5.793, -4.506], [-4.013, 2.317, -4.506], [0.0, 2.317, -2.048], [-2.007, -1.158, -2.048], [-4.013, 2.317, -2.048], [-4.013, 0.0, -1.229], [0.0, 6.951, -1.229], [-2.007, 3.476, -1.229], [-4.013, 0.0, 1.229], [0.0, 0.0, 1.229], [-2.007, 3.476, 1.229], [-2.007, 1.158, 2.048], [-4.013, 4.634, 2.048], [0.0, 4.634, 2.048], [-2.007, 1.158, 4.506], [-4.013, -2.317, 4.506], [0.0, 4.634, 4.506], [0.0, 2.317, 5.325], [-2.007, 5.793, 5.325], [-4.013, 2.317, 5.325], [-6.032, -1.154, 7.798], [-4.026, 2.322, 7.798], [-2.019, 5.798, 7.798], [-4.017, -0.0, 8.618], [-6.023, 3.475, 8.618], [-2.01, 3.475, 8.618], [-4.04, 0.01, 11.074], [-0.026, 0.01, 11.074], [-2.033, 3.486, 11.074], [-4.03, -2.312, 12.076], [-0.017, 4.639, 12.076], [-2.023, 1.163, 12.076], [-2.027, 3.483, 14.135], [-4.034, 0.007, 14.135], [-0.02, 0.007, 14.135], [-2.021, -1.155, 15.687], [-0.015, 2.321, 15.687], [-4.028, 2.321, 15.687], [-4.027, -2.314, 17.424], [-0.014, 4.637, 17.424], [-2.02, 1.161, 17.424], [-2.015, 3.475, 19.05], [-4.022, -0.0, 19.05], [-0.008, -0.0, 19.05], [-0.003, 2.313, 20.726], [-2.01, -1.162, 20.726], [-4.016, 2.313, 20.726], [-4.011, -2.324, 22.396], [0.002, 4.627, 22.396], [-2.004, 1.151, 22.396], [-1.998, 3.465, 24.018], [-4.005, -0.011, 24.018], [0.009, -0.011, 24.018]]}}, {"contact_face": "(111)", "contact_strains_percent": [-1.2, -1.2], "area_angstrom2": 41.8, "formula": "As12Er15Ge48", "electron_barrier_eV": 0.05, "hole_barrier_eV": 0.6, "interface_energy_J_per_m2": 0.38, "k_mesh": [4, 4, 1], "largest_force_eV_per_angstrom": 0.098, "relaxation_settled": true, "thickest_mixed_layer_angstrom": 0.0, "contact_atoms": 27, "contact_atoms_over_3.6_angstrom_from_the_semiconductors": 21, "structure_from_the_learned_potential": {"lattice_angstrom": [[0.0, 6.951, 0.0], [-6.02, -3.476, 0.0], [-0.028, -0.012, 41.585]], "species": ["As", "As", "As", "Er", "Er", "Er", "Ge", "Ge", "Ge", "Ge", "Ge", "Ge", "Ge", "Ge", "Ge", "Ge", "Ge", "Ge", "Ge", "Ge", "Ge", "Ge", "Ge", "Ge", "Ge", "Ge", "Ge", "Ge", "Ge", "Ge", "Ge", "Ge", "Ge", "Ge", "Ge", "Ge", "Ge", "Ge", "Ge", "Ge", "Ge", "Ge", "Ge", "Ge", "Ge", "Ge", "Ge", "Ge", "Ge", "Ge", "Ge", "Ge", "Ge", "Ge", "Er", "Er", "Er", "As", "As", "As", "Er", "Er", "Er", "As", "As", "As", "Er", "Er", "Er", "As", "As", "As", "Er", "Er", "Er"], "cartesian_positions_angstrom": [[-4.003, -0.002, -15.636], [-1.996, 3.474, -15.636], [-6.009, 3.474, -15.636], [-1.996, 1.157, -14.002], [-6.01, 1.157, -14.002], [-4.003, 4.632, -14.001], [-1.996, 5.792, -12.056], [-6.009, -1.159, -12.056], [-4.002, 2.316, -12.056], [-1.995, 3.476, -11.09], [-4.002, 0.001, -11.09], [-6.009, 3.476, -11.09], [-1.999, 3.472, -8.613], [-6.012, 3.473, -8.613], [-4.006, -0.002, -8.613], [-2.0, 1.155, -7.794], [-6.014, 1.156, -7.794], [-4.006, 4.632, -7.794], [-2.007, 1.158, -5.325], [-4.013, -2.317, -5.325], [0.0, 4.634, -5.325], [0.0, 2.317, -4.506], [-2.007, 5.793, -4.506], [-4.013, 2.317, -4.506], [0.0, 2.317, -2.048], [-2.007, -1.158, -2.048], [-4.013, 2.317, -2.048], [-4.013, 0.0, -1.229], [0.0, 6.951, -1.229], [-2.007, 3.476, -1.229], [-4.013, 0.0, 1.229], [0.0, 0.0, 1.229], [-2.007, 3.476, 1.229], [-2.007, 1.158, 2.048], [-4.013, 4.634, 2.048], [0.0, 4.634, 2.048], [-2.007, 1.158, 4.506], [-4.013, -2.317, 4.506], [0.0, 4.634, 4.506], [0.0, 2.317, 5.325], [-2.007, 5.793, 5.325], [-4.013, 2.317, 5.325], [-6.025, -1.157, 7.793], [-4.019, 2.319, 7.793], [-2.012, 5.794, 7.793], [-6.026, 3.477, 8.61], [-2.012, 3.476, 8.61], [-4.019, 0.002, 8.61], [-2.017, 3.473, 11.09], [-6.03, 3.473, 11.09], [-4.023, -0.003, 11.09], [-2.018, 1.155, 12.06], [-4.025, 4.631, 12.06], [-6.032, 1.155, 12.06], [-4.028, 2.31, 14.013], [-2.022, 5.785, 14.013], [-0.015, 2.31, 14.013], [-0.015, 6.943, 15.648], [-4.028, -0.008, 15.648], [-2.021, 3.468, 15.648], [-2.02, 1.149, 17.394], [-0.014, 4.624, 17.394], [-4.027, 4.624, 17.394], [-0.015, 2.307, 19.082], [-4.028, 2.307, 19.082], [-2.022, 5.782, 19.082], [-4.028, -0.012, 20.798], [-2.021, 3.464, 20.798], [-0.014, 6.94, 20.798], [-2.022, 1.147, 22.516], [-0.016, 4.622, 22.516], [-4.029, 4.622, 22.516], [-0.016, 2.304, 24.2], [-4.029, 2.304, 24.2], [-2.022, 5.78, 24.2]]}, "structure_relaxed_in_r2scan": {"lattice_angstrom": [[0.0, 6.951, 0.0], [-6.02, -3.476, 0.0], [-0.046, 0.002, 41.379]], "species": ["As", "As", "As", "Er", "Er", "Er", "Ge", "Ge", "Ge", "Ge", "Ge", "Ge", "Ge", "Ge", "Ge", "Ge", "Ge", "Ge", "Ge", "Ge", "Ge", "Ge", "Ge", "Ge", "Ge", "Ge", "Ge", "Ge", "Ge", "Ge", "Ge", "Ge", "Ge", "Ge", "Ge", "Ge", "Ge", "Ge", "Ge", "Ge", "Ge", "Ge", "Ge", "Ge", "Ge", "Ge", "Ge", "Ge", "Ge", "Ge", "Ge", "Ge", "Ge", "Ge", "Er", "Er", "Er", "As", "As", "As", "Er", "Er", "Er", "As", "As", "As", "Er", "Er", "Er", "As", "As", "As", "Er", "Er", "Er"], "cartesian_positions_angstrom": [[-3.996, -0.004, -15.611], [-1.99, 3.472, -15.611], [-6.003, 3.472, -15.611], [-1.989, 1.154, -14.056], [-6.003, 1.154, -14.056], [-3.996, 4.629, -14.056], [-2.003, 5.796, -12.076], [-6.017, -1.156, -12.076], [-4.01, 2.32, -12.076], [-1.997, 3.475, -11.1], [-4.004, -0.001, -11.1], [-6.01, 3.475, -11.1], [-2.017, 3.484, -8.61], [-6.03, 3.484, -8.61], [-4.024, 0.008, -8.61], [-2.007, 1.161, -7.792], [-6.02, 1.161, -7.792], [-4.014, 4.636, -7.792], [-2.007, 1.158, -5.325], [-4.013, -2.317, -5.325], [0.0, 4.634, -5.325], [0.0, 2.317, -4.506], [-2.007, 5.793, -4.506], [-4.013, 2.317, -4.506], [0.0, 2.317, -2.048], [-2.007, -1.158, -2.048], [-4.013, 2.317, -2.048], [-4.013, 0.0, -1.229], [0.0, 6.951, -1.229], [-2.007, 3.476, -1.229], [-4.013, 0.0, 1.229], [0.0, 0.0, 1.229], [-2.007, 3.476, 1.229], [-2.007, 1.158, 2.048], [-4.013, 4.634, 2.048], [0.0, 4.634, 2.048], [-2.007, 1.158, 4.506], [-4.013, -2.317, 4.506], [0.0, 4.634, 4.506], [0.0, 2.317, 5.325], [-2.007, 5.793, 5.325], [-4.013, 2.317, 5.325], [-6.019, -1.163, 7.797], [-4.013, 2.313, 7.797], [-2.006, 5.788, 7.797], [-6.009, 3.465, 8.622], [-1.996, 3.465, 8.622], [-4.003, -0.01, 8.622], [-2.015, 3.471, 11.121], [-6.028, 3.471, 11.121], [-4.021, -0.005, 11.121], [-2.008, 1.149, 12.103], [-4.015, 4.625, 12.103], [-6.022, 1.149, 12.103], [-4.028, 2.312, 14.107], [-2.021, 5.788, 14.107], [-0.015, 2.312, 14.107], [-0.013, 6.944, 15.671], [-4.027, -0.007, 15.671], [-2.02, 3.469, 15.671], [-2.02, 1.151, 17.419], [-0.013, 4.626, 17.419], [-4.027, 4.626, 17.419], [-0.016, 2.31, 19.051], [-4.03, 2.31, 19.051], [-2.023, 5.786, 19.051], [-4.032, -0.006, 20.732], [-2.026, 3.469, 20.732], [-0.019, 6.945, 20.732], [-2.029, 1.154, 22.41], [-0.023, 4.629, 22.41], [-4.036, 4.629, 22.41], [-0.026, 2.314, 24.035], [-4.039, 2.314, 24.035], [-2.033, 5.789, 24.035]]}}], "notes_on_the_results": {"notes": ["at electron barriers under 0.28 eV the Fermi level is inside r²SCAN's own conduction band, whose electrons may hold the barrier up", "the search could add or remove atoms at the chemical potentials given, as if from a reservoir, and the interface energy includes what that gained; had the two crystals been their only source, with pure elements left over, the same cells would give 1.31 J/m², or less if those elements reacted in turn"]}, "run_times": ["structure search with the learned potential PET-MAD, 3 runs (75 to 173 atoms): 374 to 679 s each on 16 vCPUs (AMD EPYC, Intel Xeon).", "r²SCAN relaxation in our DFT code, 2 runs (75 atoms): 45 to 59 s each on 16 vCPUs (AMD EPYC).", "r²SCAN single point in our DFT code (75 atoms): 189 s on 16 vCPUs (AMD EPYC).", "r²SCAN single point in our DFT code (75 atoms): 69 s on 16 vCPUs (AMD EPYC)."]}